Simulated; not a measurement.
{"guest": "Mo", "face": "TaSi₂(10-12)", "about": "Mo in place of Si, from the face inwards. That bears on whether it gathers at the face of a growing film of TaSi2, or is buried in it. The face was cut from the crystal with a = 4.80, c = 6.59 Å, with Si outermost.", "method": "Plane-wave PAW DFT in VASP 6.6.1, with its usual datasets at 450 eV. rev-vdW-DF2 made the structures, from the proposals of the learned potential PET-MAD. RPBE, BEEF-vdW and r²SCAN+rVV10 are single points on those, with all lengths scaled to each one's own lattice. The face is an ideal one, in a small cell with no other defect, and energies are electronic unless they say otherwise. The slab is Ta24Si52, 10.2 Å thick with its lowest 24 atoms held, in a cell of 1.02 nm² by 23.9 Å. Its k-mesh is 2×2 shifted for structures and 4×3 shifted for energies, which are extrapolated from a Gaussian smearing of 0.2 eV, and have a dipole correction. The slab's runs have no spin, and each state was tested for a magnet from one start in rev-vdW-DF2. As the clean slab relaxed, an atom moved by 0.37 Å from the ideal cut. Against rev-vdW-DF2's, lengths are +0.6% in RPBE, +0.0% in BEEF-vdW, -0.5% in r²SCAN+rVV10. The guest is counted from solid Mo, and the atom that it replaces from solid Si, which needn't be in equilibrium with this compound.", "search": "One Si atom was replaced in each of 4 of its planes. At each site, PET-MAD relaxed 32 starts up to 1.5 Å off the site, and DFT the lowest one or two that stayed within 2.4 Å of it and left the other atoms on theirs. Any structure in which whole planes of the film had slid was set aside, even if lower, since these values are for the unfaulted film. The guest may be lower between the atoms, on top of the face, or where a neighbour has filled the site, none of which is sought here, and nor is any barrier.", "known_errors": ["Our check against measurements, mostly quoted ones, had only lone atoms in pure metals, with no halogen and only two on a lattice site. It added the interstitials' zero-point energies. For the deepest H's energy against the enthalpy of solution in the bulk, in 14 cases (H), rev-vdW-DF2 was off by a mean 0.11 eV (24% of their mean size), and by 21% in the changes between them, which met our mark. The first figure is 42% in RPBE, 52% in BEEF-vdW and 23% in r²SCAN+rVV10. For the face's state against the deepest, beside the enthalpy of segregation, in 15 cases (C, S, Si and H), rev-vdW-DF2 was off by a mean 0.29 eV (23% of their mean size), and by 56% in the changes between them, which missed our mark. The first figure is 25% in RPBE, 25% in BEEF-vdW and 30% in r²SCAN+rVV10. Those on a lattice site were off by 0.70 eV (50%) and 0.75 eV (79%), against measurements that we had marked beforehand as weak.", "In random samples, the differences between a case's states and tops moved by a mean 0.01 eV (1% of their mean size) and at most 0.10 eV, in 174 cases, with two more k-points each way in rev-vdW-DF2. Lone atoms' formation energies then moved by a mean 0.01 eV (1% of their mean size) and at most 0.14 eV, in 171 cases. The Bader charges' grid wasn't tested.", "Our DFT code, a second code with its own datasets, differed on the energies between states and tops by a mean 0.02 eV (1% of their mean size) and at most 0.14 eV, in 122 cases, and in r²SCAN+rVV10 by a mean 0.02 eV (1% of their mean size) and at most 0.15 eV, in 122 cases. It didn't repeat the formation energies.", "On lattice sites, a larger slab moved those differences in rev-vdW-DF2 by a mean 0.11 eV (13% of their mean size) and at most 0.53 eV, in 18 cases, and the formation energies by a mean 0.09 eV (5% of their mean size) and at most 0.59 eV, in 20 cases.", "Between the atoms, a larger slab moved those differences in rev-vdW-DF2 by a mean 0.08 eV (4% of their mean size) and at most 0.37 eV, in 9 cases, and the formation energies by a mean 0.05 eV (4% of their mean size) and at most 0.20 eV, in 9 cases.", "With three times the starts, on the same potential, 1 of 119 states and 1 of 15 tops were new or over 0.05 eV lower."], "sites": [{"site_under_the_outermost_atoms_Å": 0.0, "the_guest_lies": "beside or over the vacancy, rather than in it", "formation_energy_eV": {"rev-vdW-DF2": 2.42, "RPBE": 2.26, "BEEF-vdW": 2.29, "r²SCAN+rVV10": 2.55, "range": "0.29 eV, 12% of their mean size", "signs": "agree"}, "energy_over_that_at_4.2_Å_eV": {"rev-vdW-DF2": 0.31, "RPBE": 0.21, "BEEF-vdW": 0.18, "r²SCAN+rVV10": 0.32, "range": "0.14 eV, 55% of their mean size", "signs": "agree"}, "in_rev-vdW-DF2": {"move_off_the_site_Å": 0.89, "height_over_the_clean_face's_outermost_atoms_Å": 0.2, "nearest_neighbours_Å": {"Si": [2.44, 2.48], "Ta": [2.53, 2.72]}, "bader_charge_e": -0.13, "largest_move_of_a_film_atom_Å": 0.24, "it_and_its_neighbours_Å": "Mo 0.00 0.00 0.20; Si -0.73 -0.23 -2.11; Si -0.75 -2.33 -0.18; Ta 1.65 -1.23 -1.27; Ta -1.96 1.60 -0.80"}}, {"site_under_the_outermost_atoms_Å": 0.4, "the_guest_lies": "in the site", "formation_energy_eV": {"rev-vdW-DF2": 2.24, "RPBE": 2.07, "BEEF-vdW": 2.07, "r²SCAN+rVV10": 2.31, "range": "0.24 eV, 11% of their mean size", "signs": "agree"}, "energy_over_that_at_4.2_Å_eV": {"rev-vdW-DF2": 0.13, "RPBE": 0.03, "BEEF-vdW": -0.04, "r²SCAN+rVV10": 0.08, "range": "0.17 eV, of values near zero", "signs": "differ"}, "in_rev-vdW-DF2": {"move_off_the_site_Å": 0.31, "height_over_the_clean_face's_outermost_atoms_Å": -0.15, "nearest_neighbours_Å": {"Si": [2.55, 2.65, 2.69], "Ta": [2.64, 2.76, 3.01]}, "bader_charge_e": -0.08, "largest_move_of_a_film_atom_Å": 0.39, "it_and_its_neighbours_Å": "Mo 0.00 0.00 -0.15; Si 0.96 -0.68 -2.41; Ta -1.41 -1.72 -1.57; Si 0.99 -2.43 -0.49; Si -0.17 2.09 -1.84; Ta 2.23 1.21 -1.24; Ta -2.56 1.20 -1.20"}}, {"site_under_the_outermost_atoms_Å": 1.9, "the_guest_lies": "in the site", "formation_energy_eV": {"rev-vdW-DF2": 1.8, "RPBE": 1.77, "BEEF-vdW": 1.82, "r²SCAN+rVV10": 1.93, "range": "0.16 eV, 9% of their mean size", "signs": "agree"}, "energy_over_that_at_4.2_Å_eV": {"rev-vdW-DF2": -0.31, "RPBE": -0.28, "BEEF-vdW": -0.29, "r²SCAN+rVV10": -0.3, "range": "0.03 eV, 10% of their mean size", "signs": "agree"}, "in_rev-vdW-DF2": {"move_off_the_site_Å": 0.2, "height_over_the_clean_face's_outermost_atoms_Å": -1.96, "nearest_neighbours_Å": {"Ta": [2.59, 2.73, 2.75, 2.75, 2.8], "Si": [2.62, 2.65, 2.66, 2.73, 2.77]}, "bader_charge_e": -0.05, "largest_move_of_a_film_atom_Å": 0.18, "it_and_its_neighbours_Å": "Mo 0.00 0.00 -1.96; Ta -1.23 1.86 -0.65; Si 1.20 1.00 0.14; Si 0.02 -2.14 -0.39; Si -1.13 -2.01 -3.29; Si 2.33 1.06 -2.90; Ta 2.37 -1.09 -1.15; Ta 1.23 -0.97 -4.22; Ta -2.39 -1.14 -1.23; Si -2.39 1.05 -2.88; Ta -0.01 2.15 -3.75"}}, {"site_under_the_outermost_atoms_Å": 4.2, "the_guest_lies": "in the site", "formation_energy_eV": {"rev-vdW-DF2": 2.11, "RPBE": 2.04, "BEEF-vdW": 2.11, "r²SCAN+rVV10": 2.23, "range": "0.19 eV, 9% of their mean size", "signs": "agree"}, "in_rev-vdW-DF2": {"move_off_the_site_Å": 0.27, "height_over_the_clean_face's_outermost_atoms_Å": -3.94, "nearest_neighbours_Å": {"Si": [2.57, 2.65, 2.7, 2.75, 2.79, 3.11], "Ta": [2.61, 2.71, 2.77, 2.8, 2.9]}, "bader_charge_e": -0.01, "largest_move_of_a_film_atom_Å": 0.24, "it_and_its_neighbours_Å": "Mo 0.00 0.00 -3.94; Si 0.14 2.47 -3.23; Ta 0.08 0.31 -1.35; Si 0.01 -2.17 -2.41; Si 1.26 -1.82 -5.49; Ta -2.37 -1.13 -3.27; Si -2.33 1.03 -4.97; Ta 2.45 -1.12 -3.29; Si 2.37 1.03 -4.97; Ta -1.12 -0.86 -6.35; Ta 0.09 2.16 -5.87; Si -2.28 1.36 -2.31"}}], "run_times": ["rev-vdW-DF2 single points on a crystal at several volumes in VASP, 3 runs (1 to 9 atoms): 353 to 716 s each on 16 vCPUs (AMD EPYC).", "RPBE single points on a crystal at several volumes in VASP, 3 runs (1 to 9 atoms): 23 to 119 s each on 16 vCPUs (AMD EPYC).", "BEEF-vdW single points on a crystal at several volumes in VASP, 3 runs (1 to 9 atoms): 395 to 758 s each on 16 vCPUs (AMD EPYC).", "r²SCAN+rVV10 single points on a crystal at several volumes in VASP, 3 runs (1 to 9 atoms): 94 to 454 s each on 16 vCPUs (AMD EPYC).", "a search with the learned potential PET-MAD, 5 runs (76 atoms): 62 to 85 s each on 16 vCPUs (AMD EPYC).", "rev-vdW-DF2 relaxation of a slab in VASP, with the learned potential PET-MAD choosing the steps, 6 runs (76 atoms): 497 to 948 s each on 16 vCPUs (AMD EPYC, Intel Xeon).", "rev-vdW-DF2 single point on a slab in VASP, with Bader's charges by critic2, 5 runs (76 atoms): 408 to 673 s each on 16 vCPUs (AMD EPYC).", "RPBE, BEEF-vdW and r²SCAN+rVV10 single points on a slab in VASP, 5 runs (76 atoms): 2,174 to 3,452 s each on 16 vCPUs (AMD EPYC, Intel Xeon).", "rev-vdW-DF2 test for spin in VASP, 5 runs (76 atoms): 638 to 4,342 s each on 16 vCPUs (AMD EPYC, Intel Xeon)."]}